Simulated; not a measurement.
{"formula": "Y3NiAl3Ge2", "space_group": "P-62m", "property": "Raman spectrum", "method": {"name": "harmonic modes at Γ, from force constants by perturbation theory in r²SCAN", "program": "The DFT code, with our own scripts for the modes and their symmetries", "known_error": "In our tests on 8 metals, half of 23 measured Raman lines were met within 2.1%, but three were 13 to 15% off."}, "notes": ["Only a few kinds of bond are examined in naming a mode's motion, so it may also stretch others.", "The lines' areas aren't calculated.", "The k-points can move a metal's low modes far: in our tests a denser mesh raised one by half in one metal, and made a large imaginary one real in another."], "caution": "Some of these results are doubtful; see the notes after them.", "structure": {"cell": {"a": 6.934, "c": 4.165}, "sites": [["Y", "3f", 0.4033, 0, 0], ["Ni", "1a", 0, 0, 0], ["Al", "3g", 0.7736, 0, 0.5], ["Ge", "2d", "1/3", "2/3", 0.5]], "relaxed_in": "r²SCAN", "starting_structure": "a measured one from the Crystallography Open Database"}, "values": {"lines_allowed_by_symmetry": 10, "strongest_line_cm-1": null, "strongest_line_percent_of_area": null, "strongest_line_efficiency_1e-9_per_cm_per_sr": null, "total_efficiency_1e-9_per_cm_per_sr": null, "lines": [{"frequency_cm-1": 115, "symmetry": "E′", "kinetic_energy_and_motion": "Y 39%, Ni 34%, Ge 23%"}, {"frequency_cm-1": 140, "symmetry": "A1′", "kinetic_energy_and_motion": "Y 99%"}, {"frequency_cm-1": 151, "symmetry": "E′", "kinetic_energy_and_motion": "Ge 53%, Ni 28%"}, {"frequency_cm-1": 164, "symmetry": "E″", "kinetic_energy_and_motion": "Y 99%"}, {"frequency_cm-1": 171, "symmetry": "E′", "kinetic_energy_and_motion": "Ge 57%, Y 30%"}, {"frequency_cm-1": 184, "symmetry": "E′", "kinetic_energy_and_motion": "Y 45%, Ge 28%, Al 16%"}, {"frequency_cm-1": 225, "symmetry": "E′", "kinetic_energy_and_motion": "Al 65%, Y 25%; stretches Al–Ge"}, {"frequency_cm-1": 230, "symmetry": "E″", "kinetic_energy_and_motion": "Al 99%"}, {"frequency_cm-1": 252, "symmetry": "E′", "kinetic_energy_and_motion": "Al 90%; stretches Al–Ge"}, {"frequency_cm-1": 337, "symmetry": "A1′", "kinetic_energy_and_motion": "Al 99%; stretches Al–Ge"}], "optical_modes_by_where_symmetry_allows_them": {"Raman": "2A1′ + 2E″", "infrared": "3A2″", "Raman and infrared": "6E′", "neither Raman nor infrared": "A1″ + 2A2′"}}, "ground_state": {"method": "r²SCAN", "program": "dft", "energy_above_hull_meV_per_atom": 0, "magnetic_order": "none"}, "notes_on_the_results": {"notes": ["In r²SCAN the crystal has no gap, so any laser would be in resonance.", "A separate calculation of its harmonic spectrum, by frozen waves, found no imaginary mode at its own wavevectors."]}, "run_times": {"this_property": ["r²SCAN DFPT Γ-point phonons with their ground state (9 atoms, 588 k-points): 7.4 min on 16 vCPUs (Intel Xeon)."]}}